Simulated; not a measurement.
{"defect": "one of the stack's own Ge–Ge bonds", "place": "0.1 Å into the amorphous GeO₂ from interface 2, Ge(001) under nitrided GeO₂", "stack": "nitrided GeO₂ on Ge(001)", "series": ["the bonds between two cations or two anions in one stack, in a stack of nitrided GeO₂ on Ge(001)"], "model": "The clean cell has 193 atoms and is 11.4 × 11.4 Å in the plane. It repeats 17 Å of Ge and 11 Å of amorphous GeO₂, with no vacuum. In the plane the Ge has r²SCAN's lattice constant (a = 5.677 Å). The film is one small, fully bonded network of about 3.6 g/cm³, which stands in for the glass. It has five N atoms near interface 1 and three near interface 2, but its band edges and permittivity are taken as the pure oxide's. The channel's atoms with one, two and three bonds to O or N number 1, 7 and 0 at interface 1, and 4, 3 and 1 at interface 2. The cell is one of 48 networks that were annealed by switching bonds under a model of springs, with four H atoms on chosen sorts of site. The learned potential PET-MAD relaxed the lowest, and r²SCAN chose among eight for a low energy, a clean gap, a small field in the channel and a usual density. The cell was aged until 47 anneals and pushes with PET-MAD proposed nothing that r²SCAN put 0.01 eV lower. r²SCAN then relaxed its atoms and its period. A real interface has many local structures, and this is only one.", "method": "Plane-wave PAW DFT in our DFT code, with waves that fade out about a cutoff of 510 eV and end at 561, the one k-point (¼, ¼, ¼) and 0.01 eV of Gaussian smearing. The meta-GGA r²SCAN and the screened hybrid HSE06 each relaxed all the atoms, at a fixed lattice. The learned potential PET-MAD, which knows no charge, relaxed 44 starts near this site and proposed 13 forms. Rough neutral single points, and then the relaxed states' orbitals, suggested which charges could be stable with the Fermi level between about -1.6 and 1.8 eV on HSE06's scale below. No charge past ±4 was tried, nor past ±2 in a cell that differs from the clean one only by an O atom or an added H. r²SCAN relaxed the likeliest forms, and some that were built by rule, with the charge 0, −1 or −2. In each charge that it held, it also relaxed any new form among the lowest two that another learned potential found from those forms and 32 or more distortions. That search had two rounds, whose starts and forms are counted together, repeats included. The second had more and other distortions, and handed up to twice as many forms to r²SCAN. HSE06 relaxed the lowest of them and further starts, with the charge 0, −1 or −2. Each charge's lowest state was then solved again, in every functional, with a free spin and a search for lower electronic states. A charge counts only if it stays at the defect. Its periodic images are removed by this study's own solution of Komsa and Pasquarello's model, with a Gaussian charge and a fitted dipole between layers of calculated permittivity, lined up at the far atoms. As a check, HSE06 relaxed each state again in a cell of twice the area, without that search. A layer's band edges are calculated apart, in the same functional on a k-mesh, and lined up by the potential at its inner atoms. They are the bulk material's, and lack a thin layer's confinement, though a monolayer's are those of the lone sheet. A crystal's have r²SCAN's shift from spin–orbit coupling, which nothing else has, and a glass's lie in the tails of its bands. No energy has vibrations or temperature.", "known_errors": "Against 10 measured levels of dangling bonds at Si and SiC under SiO₂, HSE06 was 0.58 eV off on average (28% of the gap). That failed our check, as it did no better between like cases than predicting no change. On Si its +1/0 levels were on average 0.31 eV too low (28%), and its 0/−1 levels 0.13 eV too high (12%). On SiC those of a C adatom over a second-layer C, which may not be the measured centre, were 2.01 eV too high (62%). Against 46 measured levels of main-group defects in bulk crystals, placed in the middle of such stacks' channels, HSE06 gave a value for 43, and was 0.13 eV off on average (7% of the gap). That missed our marks, but beat predicting no change between like cases. Against 24 measured levels of transition metals placed likewise, HSE06 was 0.18 eV off on average (13% of the gap). That passed our check. Against 9 measured levels in insulators, which are less surely assigned, HSE06 gave a value for 7, and was 0.54 eV off on average (8% of the insulator's calculated gap), mostly too low. That missed our marks, but beat predicting no change between like cases. Against 36 measured valence offsets at insulators, HSE06 was 0.73 eV off on average (36% of their size), mostly too low. That missed our marks, but beat predicting no change between like cases. HSE06's isotropic hyperfine couplings were a median of 22% from 9 measured ones. That missed our marks, but beat predicting no change between like cases. A 4×4 k-mesh moved r²SCAN's formation energies of seven defects by up to 0.03 eV (about 1%) in a stack on Si that is 12 Å wide, and a Si vacancy's by 0.18 eV (about 5%) in one of 11 Å. The search for forms had one round unless the method says two, and it can miss a lower one, above all in a glass. After one round, a harder search put some charge over 0.1 eV lower in r²SCAN in 18 of 70 random defects, by 0.55 eV on average (19% of those formation energies) and up to 1.3. After two, a third round did so in 8 of 50 others, by 0.47 eV on average (23% of those formation energies) and up to 1.0. A state with fewer than two unpaired electrons had our DFT code's light search for lower electronic states, and its standard one lowered none of 180 such states. In 139 defects, VASP's r²SCAN levels on the same structures differed by 0.02 eV on average (0.8% of the first layer's HSE06 gap).", "notes": ["A cell of twice the area moves HSE06's energy of charge −1 by +0.17 eV, so the values aren't converged to better than that.", "The clean stack has this site as it stands, so the formation energies are only those of charging or reshaping it.", "The defect may have further levels in its own layer's wider gap, since a charge whose orbital lies in the bands of Ge can't be kept on it here.", "At a level outside the gap of Ge, one of the two charges would in time give its carrier to those bands. It stays at the defect here, since this thin cell's gap is wider or its own atoms hold it."], "conventions": "Edges, levels and orbitals count from each functional's own valence edge of Ge, where that layer comes nearest to the defect. A formation energy has the Fermi level there. Atoms keep their numbers in the clean stack. The near atoms' places count from the defect's centre, with z across the layers. Each is at its periodic image nearest that, so a bond may cross the cell's edge. An IAO charge is an atom's charge in our DFT code's intrinsic atomic orbitals. A distortion includes any shift of whole layers against each other, which so small a cell can exaggerate.", "the_site_in_the_clean_stack_in_HSE06": {"atoms": [{"atom": "Ge4", "bonds_angstrom": ["O 1.782", "Ge 2.417", "Ge 2.464", "Ge 2.470"], "bond_angles_degrees": [100.9, 109.7, 109.7, 111.0, 111.1, 114.3], "iao_charge": 0.43}, {"atom": "Ge123", "bonds_angstrom": ["O 1.749", "O 1.754", "O 1.760", "Ge 2.417"], "bond_angles_degrees": [98.9, 105.7, 108.1, 110.9, 113.7, 119.0], "iao_charge": 1.28}]}, "band_edges_eV": {"HSE06": {"Ge": {"valence": 0.0, "conduction": 0.67}, "amorphous GeO₂": {"valence": -3.35, "conduction": 1.84}}, "HISS": {"Ge": {"valence": 0.0, "conduction": 0.93}, "amorphous GeO₂": {"valence": -3.86, "conduction": 2.43}}, "TASK": {"Ge": {"valence": 0.0, "conduction": 0.73}, "amorphous GeO₂": {"valence": -2.95, "conduction": 2.29}}, "r²SCAN": {"Ge": {"valence": 0.0, "conduction": 0.26}, "amorphous GeO₂": {"valence": -2.66, "conduction": 1.28}}, "G₀W₀ from HSE06, in the bulk crystal, on HSE06's scale, with no like correction to the defect's levels": {"known_error": "G₀W₀'s edges aren't shown to be better than the hybrids'.", "Ge": {"valence": -0.51, "conduction": 0.27}}}, "lowest held charges as the Fermi level rises through the gap of Ge": {"HSE06": ["0"], "HISS": ["0"], "TASK": ["0"], "r²SCAN": ["0"]}, "charge_transition_levels": [{"charges": "0/−1", "eV": {"HSE06": 2.02, "HISS": 2.58, "TASK": 1.77, "r²SCAN": 1.6}, "against Ge": {"over the conduction edge": ["HSE06", "HISS", "TASK", "r²SCAN"]}, "in_HSE06": {"both_charges_can_be_the_lowest": false, "mass_weighted_distortion_angstrom_root_u": 15.8, "note": "The two charges differ in their bonds, so the distortion and any relaxation energy include that rebonding, which may have a barrier.", "from the edges of Ge, eV": {"over_valence": 2.02, "under_conduction": -1.36}, "from the edges of amorphous GeO₂, eV": {"over_valence": 5.37, "under_conduction": -0.18}, "at the fixed atoms of charge −1": {"vertical_level_eV": 0.08, "relaxation_energy_eV": 1.95}, "eV in a cell of twice the area": 2.19}}, {"charges": "0/−2", "eV": {"HSE06": 1.26, "HISS": 1.64, "TASK": 1.08, "r²SCAN": 0.96}, "against Ge": {"over the conduction edge": ["HSE06", "HISS", "TASK", "r²SCAN"]}, "in_HSE06": {"both_charges_can_be_the_lowest": true, "mass_weighted_distortion_angstrom_root_u": 17.0, "note": "The two charges differ in their bonds, so the distortion and any relaxation energy include that rebonding, which may have a barrier.", "from the edges of Ge, eV": {"over_valence": 1.26, "under_conduction": -0.59}, "from the edges of amorphous GeO₂, eV": {"over_valence": 4.61, "under_conduction": 0.58}, "eV in a cell of twice the area": 1.27}}, {"charges": "−1/−2", "eV": {"HSE06": 0.49, "HISS": 0.7, "TASK": 0.39, "r²SCAN": 0.32}, "against Ge": {"in the gap": ["HSE06", "HISS", "TASK"], "over the conduction edge": ["r²SCAN"]}, "in_HSE06": {"both_charges_can_be_the_lowest": false, "mass_weighted_distortion_angstrom_root_u": 3.4, "from the edges of Ge, eV": {"over_valence": 0.49, "under_conduction": 0.17}, "from the edges of amorphous GeO₂, eV": {"over_valence": 3.84, "under_conduction": 1.35}, "at the fixed atoms of charge −1": {"vertical_level_eV": 0.69, "relaxation_energy_eV": 0.2}, "at the fixed atoms of charge −2": {"vertical_level_eV": 0.36, "relaxation_energy_eV": 0.13}, "eV in a cell of twice the area": 0.35}}], "U = E(q+1) + E(q−1) − 2E(q), in eV, by q": {"−1": {"HSE06": -1.53, "HISS": -1.88, "TASK": -1.38, "r²SCAN": -1.27}}, "charge_states": [{"charge": "0", "formation_energy_eV": {"HSE06": 0.0, "HISS": 0.0, "r²SCAN": 0.0}, "in_HSE06": {"net_spin_moment_mu_B": 0, "atoms": [{"atom": "Ge4", "bonds_angstrom": {"O166": 1.782, "Ge123": 2.417, "Ge15": 2.464, "Ge10": 2.469}, "bond_angles_degrees": [100.8, 109.6, 109.7, 111.0, 111.1, 114.3], "iao_charge": 0.43, "iao_charge_in_the_clean_stack": 0.43}, {"atom": "Ge123", "bonds_angstrom": {"O182": 1.749, "O193": 1.754, "O151": 1.761, "Ge4": 2.417}, "bond_angles_degrees": [98.9, 105.7, 108.1, 110.9, 113.8, 119.0], "iao_charge": 1.27, "iao_charge_in_the_clean_stack": 1.28}], "distances_across_the_defect_angstrom": {"Ge4–Ge123": 2.42}, "largest_move_of_a_host_atom_angstrom": {"within 5 Å": 0.0, "beyond": 0.0}, "included_correction_for_periodic_images_eV": 0.0, "near_atoms_angstrom": {"Ge4": [0.52, 0.57, 0.92], "Ge123": [-0.52, -0.57, -0.92], "O193": [-1.33, -1.85, -0.03], "O166": [1.52, 1.92, 0.31], "O182": [-1.75, 0.37, -1.74], "O151": [0.49, -1.24, -2.2], "Ge15": [1.89, -1.02, 2.22], "Ge10": [-1.05, 1.8, 2.39], "Ge119": [1.94, 2.84, -1.11], "Ge3": [-2.5, -2.39, 1.18], "Ge111": [-2.37, 1.95, -2.09], "Ge1": [-2.81, 2.82, 1.0], "Ge130": [0.06, -2.09, -3.67], "O165": [-2.63, -3.19, -2.01], "O163": [-4.41, -1.05, -1.28], "O190": [-1.36, -1.32, -4.35], "Ge23": [3.32, 0.4, 3.7], "Ge18": [0.37, 3.24, 3.8], "O150": [-0.24, -3.77, -3.3]}}, "change of HSE06's formation energy in a cell of twice the area, eV": 0.0}, {"charge": "−1", "formation_energy_eV": {"HSE06": 2.02, "HISS": 2.58, "r²SCAN": 1.6}, "in_HSE06": {"net_spin_moment_mu_B": 1, "atoms": [{"atom": "Ge4", "bonds_angstrom": {"O166": 1.869, "Ge123": 2.489, "Ge15": 2.568}, "bond_angles_degrees": [91.8, 95.5, 114.6], "iao_charge": 0.3, "iao_charge_in_the_clean_stack": 0.43}, {"atom": "Ge123", "bonds_angstrom": {"O193": 1.776, "O182": 1.783, "O151": 1.788, "Ge4": 2.489}, "bond_angles_degrees": [96.8, 101.8, 103.6, 109.9, 121.3, 121.8], "iao_charge": 1.19, "iao_charge_in_the_clean_stack": 1.28}, {"atom": "Ge10", "bonds_angstrom": {"Ge19": 2.463, "Ge18": 2.473, "Ge1": 2.503}, "bond_angles_degrees": [96.4, 102.0, 112.6], "iao_charge": -0.04, "iao_charge_in_the_clean_stack": -0.06}], "distances_across_the_defect_angstrom": {"Ge4–Ge123": 2.49}, "broken_bonds_angstrom": {"Ge4–Ge10": 3.84}, "largest_move_of_a_host_atom_angstrom": {"within 5 Å": 1.66, "beyond": 0.2}, "hirshfeld_spins": {"Ge10": 0.32, "Ge4": 0.09, "Ge15": 0.07, "Ge1": 0.06}, "hyperfine_couplings_MHz": [{"atom": "Ge10", "isotope": "Ge-73", "isotropic": -161.1, "principal_values": [-193.3, -145.6, -144.5]}, {"atom": "Ge15", "isotope": "Ge-73", "isotropic": -32.9, "principal_values": [-40.1, -29.9, -28.6]}, {"atom": "Ge7", "isotope": "Ge-73", "isotropic": -10.8, "principal_values": [-18.0, -7.3, -7.1]}, {"atom": "Ge1", "isotope": "Ge-73", "isotropic": -4.2, "principal_values": [-11.8, -0.8, -0.1]}], "localised_orbitals": [{"eV": 0.76, "spin": "down", "filling": 0.0, "share_on_the_near_atoms": 0.47, "largest_shares": {"Ge10": 0.25, "Ge15": 0.07, "Ge4": 0.06, "Ge1": 0.06}}], "included_correction_for_periodic_images_eV": 0.05, "near_atoms_angstrom": {"Ge123": [-0.27, -0.63, -0.95], "Ge4": [1.85, 0.33, -0.05], "O193": [-1.22, -1.81, -0.03], "O182": [-1.54, 0.42, -1.63], "O166": [1.12, 2.05, -0.02], "O151": [0.45, -1.41, -2.39], "Ge15": [1.74, -0.91, 2.2], "Ge10": [-0.87, 1.63, 2.34], "Ge3": [-2.4, -2.32, 1.16], "Ge111": [-2.23, 1.94, -2.03], "Ge119": [1.86, 3.06, -1.22], "Ge1": [-2.67, 2.77, 1.03], "Ge130": [0.01, -2.18, -3.85], "O165": [-2.62, -3.08, -2.09], "Ge19": [-2.36, 0.51, 3.94], "O163": [-4.42, -0.99, -1.28], "O190": [-1.39, -1.37, -4.54], "Ge23": [3.3, 0.37, 3.69], "Ge18": [0.38, 3.19, 3.8], "O150": [-0.35, -3.87, -3.54]}}, "change of HSE06's formation energy in a cell of twice the area, eV": 0.17}, {"charge": "−2", "formation_energy_eV": {"HSE06": 2.51, "HISS": 3.28, "r²SCAN": 1.92}, "in_HSE06": {"net_spin_moment_mu_B": 0, "atoms": [{"atom": "Ge4", "bonds_angstrom": {"O166": 1.88, "Ge123": 2.491, "Ge15": 2.52}, "bond_angles_degrees": [90.3, 94.1, 112.5], "iao_charge": 0.27, "iao_charge_in_the_clean_stack": 0.43}, {"atom": "Ge123", "bonds_angstrom": {"O193": 1.775, "O182": 1.788, "O151": 1.797, "Ge4": 2.491}, "bond_angles_degrees": [95.7, 101.1, 102.2, 109.1, 121.2, 124.8], "iao_charge": 1.18, "iao_charge_in_the_clean_stack": 1.28}, {"atom": "Ge10", "bonds_angstrom": {"Ge19": 2.487, "Ge18": 2.503, "Ge1": 2.505}, "bond_angles_degrees": [91.3, 95.4, 104.6], "iao_charge": -0.14, "iao_charge_in_the_clean_stack": -0.06}], "distances_across_the_defect_angstrom": {"Ge4–Ge123": 2.49}, "broken_bonds_angstrom": {"Ge4–Ge10": 3.75}, "largest_move_of_a_host_atom_angstrom": {"within 5 Å": 1.76, "beyond": 0.18}, "included_correction_for_periodic_images_eV": 0.15, "near_atoms_angstrom": {"Ge123": [-0.23, -0.64, -0.92], "Ge4": [1.93, 0.28, -0.09], "O193": [-1.25, -1.81, -0.04], "O182": [-1.48, 0.42, -1.64], "O166": [1.17, 2.0, -0.01], "Ge10": [-0.77, 1.49, 2.22], "O151": [0.46, -1.45, -2.37], "Ge15": [1.8, -0.93, 2.12], "Ge3": [-2.4, -2.31, 1.18], "Ge111": [-2.21, 1.94, -1.99], "Ge119": [1.88, 3.04, -1.21], "Ge1": [-2.62, 2.75, 1.1], "Ge130": [0.02, -2.2, -3.84], "O165": [-2.6, -3.08, -2.1], "Ge19": [-2.35, 0.58, 3.92], "O163": [-4.4, -1.01, -1.27], "Ge18": [0.29, 3.15, 3.76], "Ge23": [3.29, 0.37, 3.68], "O190": [-1.37, -1.39, -4.55], "O150": [-0.35, -3.89, -3.57]}}, "change of HSE06's formation energy in a cell of twice the area, eV": 0.04}], "agreement_of_the_functionals": {"formation_energies_of_one_sign": "2 of 2"}, "run_times": ["r²SCAN relaxation in our DFT code, 11 runs (193 atoms): 110 to 426 s each on 16 vCPUs (AMD EPYC, Intel Xeon, Intel Xeon Platinum 8488C).", "search of the defect's forms with the learned potential PET-MAD, 2 runs (193 atoms): 250 to 354 s each on 16 vCPUs (AMD EPYC).", "r²SCAN single point with a search for lower states in our DFT code, 4 runs (193 atoms): 179 to 368 s each on 16 vCPUs (AMD EPYC, Intel Xeon).", "r²SCAN rough single points on the proposed forms in our DFT code, 3 runs (193 atoms): 188 to 227 s each on 16 vCPUs (Intel Xeon).", "relaxations with a learned potential, and not DFT, 4 runs (193 atoms): 6 to 14 s each on one shared H100.", "HSE06 relaxation in our DFT code, 4 runs (193 atoms): 235 to 822 s each on 32 vCPUs (AMD EPYC, Intel Xeon).", "HSE06 single point with a search for lower states in our DFT code (193 atoms): 44 s on one H100.", "HSE06 single point with a search for lower states in our DFT code, 6 runs (193 atoms): 800 to 2,472 s each on 32 vCPUs (AMD EPYC, AMD EPYC 9755, Intel Xeon).", "HISS single point with a search for lower states in our DFT code, 3 runs (193 atoms): 1,272 to 1,431 s each on 32 vCPUs (AMD EPYC 9755, Intel Xeon).", "HISS single point with a search for lower states in our DFT code (193 atoms): 66 s on one H100.", "TASK single point with a search for lower states in our DFT code, 4 runs (193 atoms): 161 to 501 s each on 16 vCPUs (AMD EPYC, Intel Xeon).", "HSE06 relaxation in our DFT code (386 atoms): 45 s on one H200.", "HSE06 relaxation in our DFT code, 3 runs (386 atoms): 41 to 119 s each on one H100."]}